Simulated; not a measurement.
{"formula": "Co3S4", "space_group": "Fd-3m", "property": "relaxed structure and ground state", "method": {"name": "r²SCAN0", "program": "dft", "in_general": "The crystal is relaxed with density functional theory in a plane-wave PAW code, using r²SCAN0, a hybrid of r²SCAN with a quarter of exact exchange, with spin. DFT starts from a learned potential's guess (PET-MAD or PET-OMat) where that lies near the starting structure, and from the starting structure too where the guess goes far. A few collinear magnetic orders are tried wherever a moment survives, and the relaxation keeps the starting symmetry unless such an order lowers it. All this is at 0 K, for perfectly ordered crystals, without zero-point energy, spin–orbit coupling, a Hubbard U or long-range dispersion forces. Here r²SCAN relaxes each crystal first and searches its magnetic orders. r²SCAN0 then relaxes it again on a coarser k-mesh, and its energy is corrected to the usual mesh by the change that r²SCAN shows between the two. In HSE06, where we tested it, that leaves an error of about 2 meV per atom in an insulator, and up to 20 in a metal. Where both functionals give a crystal no moments and a gap of over 0.15 eV, and r²SCAN shows that the coarser mesh displaces its structure, that is corrected in the same way.", "caveats": ["The hcp Co that was compared keeps the crystal's symmetry. In our tests in HSE06, a state of its d orbitals with lower symmetry lay up to 0.11 eV per atom below that, though still above fcc Co."]}, "notes": ["The hcp Co that was compared keeps the crystal's symmetry. In our tests in HSE06, a state of its d orbitals with lower symmetry lay up to 0.11 eV per atom below that, though still above fcc Co."], "caution": "Some of these results are doubtful; see the notes after them.", "structure": {"origin_choice": 2, "cell": {"a": 9.569}, "sites": [["Co", "8a", 0.125, 0.125, 0.125], ["Co", "16d", 0.5, 0.5, 0.5], ["S", "32e", 0.2639, 0.2639, 0.2639]], "relaxed_in": "r²SCAN0", "starting_structure": "a measured one from the Crystallography Open Database", "before_relaxation": {"space_group": "Fd-3m", "origin_choice": 2, "cell": {"a": 9.401}, "sites": [["Co", "8a", 0.125, 0.125, 0.125], ["Co", "16d", 0.5, 0.5, 0.5], ["S", "32e", 0.26, 0.26, 0.26]]}}, "values": {"volume_Å3_per_atom": 15.65, "density_g_per_cm3": 4.62, "formation_energy_eV_per_atom": -0.706, "band_gap_eV": 2.7, "least_direct_gap_eV": 3.37, "magnetic_order": "antiferromagnetic", "net_spin_moment_μB_per_formula_unit": 0.0, "largest_atomic_spin_moment_μB": 2.54}, "measured": ["Measured at an unlisted temperature: a = 9.401 Å (Lundqvist and Westgren, Zeitschrift für anorganische und allgemeine Chemie, 1938; COD 1011005). Cells that old were often given in kX units, and so may be 0.2% too short. The relaxed volume is 5.5% larger. In the measured cell, the relaxed fractional coordinates put every atom within 0.07 Å of its measured place."], "notes_on_the_results": {"notes": ["Relaxed Co₃S₄: space group Fd-3m, 14 atoms in the primitive cell, 15.65 Å³ per atom, 4.62 g/cm³", "Neighbours: Co1 has 4 S at 2.30 Å [CoS₄ tetrahedron]. Co2 has 6 S at 2.27 Å [CoS₆ octahedron, angles 83 to 97°]. S has 4 Co (3 at 2.27 and 1 at 2.30 Å). The shortest Co–Co distance is 3.38 Å.", "Formation energy: −0.706 eV per atom, from hcp Co (space group P6_3/mmc, antiferromagnetic in the lowest state that our search found in r²SCAN0, unlike the real metal) and orthorhombic S₈ (space group Fddd).", "Magnetism: antiferromagnetic, with no net moment. Spins are opposed in all of the Co1–Co1 pairs at 4.14 Å. The spins form alternating (100) layers, 2.4 Å apart. The moments within atomic spheres, whose radii are about 0.4 of each atom's shortest bond and so grow with it, are Co1 ±2.54 μB. r²SCAN searched the magnetic orders from 16 collinear starts, and its best with opposed spins was then relaxed in r²SCAN0, as were parallel spins. In r²SCAN0 it lies 11.1 meV per magnetic atom below them. In r²SCAN itself, the best order with opposed spins lies 128 meV per magnetic atom below parallel spins. The parallel state has little or no gap there.", "r²SCAN had relaxed the crystal to 15.05 Å³ per atom.", "In our tests HSE06 gave gaps of over 1 eV to several magnetic chalcogenides of V to Ni that may really be metals. So this one's gap may be false too, and its energy and structure are less sure than usual.", "Band gap (r²SCAN0): 2.70 eV, indirect, from a point near k = (0.33, 0.33, 0.33) to a point near k = (1, 0.08, 0). The least direct gap is 3.37 eV, at a point near k = (0.67, 0, 0). On this structure r²SCAN's gap is 0.65 eV, from L to a point near k = (1, 0.08, 0), and its least direct gap is 0.79 eV. Here k is in the reciprocal axes of the conventional cell."], "on_the_method": {"caveats": ["In our tests HSE06 gave gaps of over 1 eV to several magnetic chalcogenides of V to Ni that may really be metals. So this one's gap may be false too, and its energy and structure are less sure than usual."]}}, "run_times": {"this_calculation": ["r²SCAN single point, 21 runs (14 atoms): from 7 s (6×6×6 k-mesh, light settings) to 31 s (6×6×6 k-mesh, spin-polarised, light settings) on 4 vCPUs, summing to 5.4 min.", "r²SCAN single point, 5 runs (spin-polarised, light settings): from 10 s (14 atoms, 6×6×6 k-mesh) to 34 s (28 atoms, 108 k-points) on 16 vCPUs, summing to 1.7 min.", "r²SCAN relaxation, 3 runs (14 atoms): from 7 s (6×6×6 k-mesh, 5 steps) to 12 s (6×6×6 k-mesh, spin-polarised, 7 steps) on 16 vCPUs (AMD EPYC), summing to 28 s.", "r²SCAN0 single point, 4 runs (14 atoms, spin-polarised): from 16 s (3×3×3 k-mesh) to 95 s (4×4×4 k-mesh) on 16 vCPUs, summing to 3.7 min.", "PBEsol+U single point, 14 runs (14 atoms, 16 k-points, spin-polarised): 4 to 12 s each on 4 vCPUs, summing to 1.7 min.", "PBEsol+U search for the lowest filling of the orbitals, 3 runs (14 atoms, 16 k-points, spin-polarised, light settings): 14 to 25 s each on 4 vCPUs (Intel Xeon), summing to 63 s.", "r²SCAN0 single point, 3 runs (14 atoms, 4×4×4 k-mesh, spin-polarised): 53 to 66 s each on 16 vCPUs (AMD EPYC), summing to 3.0 min.", "r²SCAN0 relaxation, 3 runs (14 atoms, 4×4×4 k-mesh, spin-polarised): from 83 s (4 steps) to 5.4 min (5 steps) on 16 vCPUs (AMD EPYC), summing to 8.2 min.", "r²SCAN single point with band energies (14 atoms, 6×6×6 k-mesh, bands at 29 k-points, spin-polarised): 8 s on 16 vCPUs (AMD EPYC).", "r²SCAN single point with band energies, 2 runs (14 atoms, 6×6×6 k-mesh, spin-polarised): 16 s (bands at 13 k-points) and 20 s (bands at 15 k-points) on 4 vCPUs (Intel Xeon).", "r²SCAN0 single point with band energies (14 atoms, 3×3×3 k-mesh, bands at 4 k-points, spin-polarised): 37 s on 16 vCPUs (AMD EPYC).", "Together these used 5.3 vCPU-hours."]}}